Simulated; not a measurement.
{"formula": "Ti6Pd5Pt", "space_group": "Immm", "property": "magnetic ground state among collinear orders", "method": {"name": "r²SCAN", "program": "dft", "known_error": "On metals with no moment on V to Ni or in an f shell in our tests, it told rightly whether a magnet has a net moment or is an antiferromagnet in 4 of 7, gave moments to 7 of 18 that have no magnetic order, and made weak magnets' moments several times too large. Its competing phases and elements may have used any of our builds. Put on one zero, their energies agreed within 0.13 meV per atom in nine of ten, but about one magnetic run in fifty ended in another state."}, "notes": ["The moments are spins alone, and a site's is that within a sphere whose radius is about 0.4 of its atom's shortest bond.", "A label such as Ti1 counts that element's sites, in the structure's order.", "The values with spin–orbit coupling rest on a further run, with no atom moved and the spins started along c. All the others leave it out.", "r²SCAN can give a metal moments that are too large, or that the real one lacks, and can choose the wrong order."], "caution": "Some of these results are doubtful; see the notes after them.", "values": {"magnetic_order": "antiferromagnetic", "kind_of_order_is_decided_in_this_method": true, "net_moment_μB_per_formula_unit": 0.0, "site_moments_μB": {"Ti1": [0.63, -0.63], "Ti2": [0.64, -0.64]}, "with_spin_orbit": {"sizes_of_spin_moments_μB": {"Ti": 0.63}}, "without_it_on_the_same_k_points": {"sizes_of_spin_moments_μB": {"Ti": 0.63}}, "list_of_orders": [{"order": "the ground state's order (spins opposed in none of the Ti1–Ti2 pairs at 2.83 Å, none of the Ti2–Ti2 pairs at 2.84 Å, all of the Ti1–Ti1 pairs at 3.81 Å and all of the Ti2–Ti2 pairs at 3.83 Å)", "energy_meV_per_magnetic_atom": -8.0}, {"order": "parallel spins", "energy_meV_per_magnetic_atom": 0}, {"order": "spins opposed in half of the Ti1–Ti2 pairs at 2.83 Å, none of the Ti2–Ti2 pairs at 2.84 Å, none of the Ti1–Ti1 pairs at 3.81 Å and all of the Ti2–Ti2 pairs at 3.83 Å", "energy_meV_per_magnetic_atom": 7.3}, {"order": "spins opposed in all of the Ti1–Ti2 pairs at 2.83 Å, none of the Ti2–Ti2 pairs at 2.84 Å, all of the Ti1–Ti1 pairs at 3.81 Å and all of the Ti2–Ti2 pairs at 3.83 Å (0.3 to 0.6 μB on Ti)", "energy_meV_per_magnetic_atom": 28}]}, "structure": {"cell": {"a": 4.007, "b": 7.686, "c": 12.022}, "sites": [["Ti", "4g", 0, 0.2528, 0], ["Ti", "8l", 0, 0.2489, 0.3339], ["Pd", "2b", 0, 0.5, 0.5], ["Pd", "4i", 0, 0, 0.1659], ["Pd", "4j", 0.5, 0, 0.3318], ["Pt", "2c", 0.5, 0.5, 0]], "relaxed_in": "r²SCAN", "starting_structure": "a calculated one from the Alexandria database"}, "ground_state": {"method": "r²SCAN", "program": "dft", "energy_above_hull_meV_per_atom": 26}, "notes_on_the_results": {"notes": ["By their coarse meshes of k-points, the list's energies can be several meV off.", "Spins are parallel out to 2.84 Å, and opposed in all of the Ti1–Ti1 pairs at 3.80 Å and in all of the Ti2–Ti2 pairs at 3.83 Å. The spins form alternating (010) layers, 3.8 Å apart.", "This is the lowest state found from 27 collinear starts. The list's distances and energies, per Ti, are from rougher runs with fewer k-points, on the structure relaxed from parallel spins. With the two compared states relaxed and with the full k-points, this state lies 8.8 meV per Ti below parallel spins. The list leaves out further states, from +8.1 up."]}}